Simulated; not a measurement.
{"formula": "CaLa3In4", "space_group": "P4/mmm", "property": "electric field gradients and quadrupole couplings", "method": {"name": "r²SCAN", "program": "dft", "known_error": "In our tests on 74 crystals, none a known magnet or with a U, 83 quadrupole couplings lay typically 10% from the measured ones, but small ones can be far off, and in four salts with nearly degenerate d orbitals Fe's Mössbauer splittings were mostly 1.6 to 3 times too large."}, "notes": ["The gradients are for atoms at rest. Vzz is the tensor's principal value of largest size. A coupling is the size of eQVzz/h, for the isotope's tabulated quadrupole moment Q (Stone, IAEA, INDC(NDS)-0833, 2021). A site's number counts its element's sites in the structure's order.", "Spin–orbit coupling is left out, which can move the gradients at and beside In. In our tests it moved some heavy elements' by next to nothing, and Bi's in Bi₂Se₃ by over half."], "caution": "Some of these results are doubtful; see the notes after them.", "values": {"sites": {"Ca": {"Vzz_1e21_V_per_m2": 0.04, "asymmetry": 0.0, "isotope": "43Ca", "quadrupole_coupling_size_MHz": 0.04, "highest_NQR_line_MHz": 0.009}, "La1": {"Vzz_1e21_V_per_m2": -3.48, "asymmetry": 0.0, "isotope": "139La", "quadrupole_coupling_size_MHz": 17.3, "highest_NQR_line_MHz": 3.71}, "La2": {"Vzz_1e21_V_per_m2": -2.25, "asymmetry": 0.0, "isotope": "139La", "quadrupole_coupling_size_MHz": 11.2, "highest_NQR_line_MHz": 2.4}, "In1": {"Vzz_1e21_V_per_m2": -1.06, "asymmetry": 0.0, "Vzz_axis": "along c", "isotope": "115In", "quadrupole_coupling_size_MHz": 19.8, "highest_NQR_line_MHz": 3.3}, "In2": {"Vzz_1e21_V_per_m2": -6.31, "asymmetry": 0.0, "Vzz_axis": "along c", "isotope": "115In", "quadrupole_coupling_size_MHz": 118, "highest_NQR_line_MHz": 19.6}}}, "structure": {"cell": {"a": 3.831, "c": 16.469}, "sites": [["Ca", "1a", 0, 0, 0], ["La", "1b", 0, 0, 0.5], ["La", "2g", 0, 0, 0.2426], ["In", "2h", 0.5, 0.5, 0.1128], ["In", "2h", 0.5, 0.5, 0.3705]], "relaxed_in": "r²SCAN", "starting_structure": "a calculated one from the Alexandria database"}, "ground_state": {"method": "r²SCAN", "program": "dft", "energy_above_hull_meV_per_atom": 21, "magnetic_order": "ferromagnetic", "kind_of_order_is_decided_in_this_method": false}, "notes_on_the_results": {"notes": ["The run for the nuclei lost most of the crystal's weak moments, so its values aren't those of the magnetic state.", "By Löwdin's projections, In1's p orbital along the axis of Vzz holds 0.76 electrons, and the two across it 0.75 each on average; In2's p orbital along the axis of Vzz holds 0.78 electrons, and the two across it 0.70 each on average. These counts move charge from anions to cations, so they compare only between sites with like neighbours, and to about 0.03 electron. In our tests an imbalance of under 0.2 electron followed the gradient poorly.", "At Ca, La1 and La2, a coarser mesh of k-points may change the gradient by up to a quarter, or by 0.04 × 10²¹ V/m² where it is small.", "The remaining notes are on the crystal's structure and ground state.", "The magnetic order is undecided, since the lowest states are too close to rank with confidence. DFT often gives a metal weak moments that the real one lacks, so this one's may not be real."]}, "run_times": {"this_property": ["r²SCAN single point with electric field gradients, 2 runs (8 atoms, spin-polarised): 56 s (864 k-points) and 2.1 min (1,734 k-points) on 16 vCPUs (AMD EPYC).", "r²SCAN single point, 2 runs (8 atoms, 507 k-points, spin-polarised): 40 to 52 s each on 16 vCPUs (AMD EPYC).", "Together these used 73 vCPU-minutes."]}}